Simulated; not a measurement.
{"material": "P6₃/mmc C(0001) on Pm-3m NbRh₃(100)", "family": "joints between two conductors", "design": {"substrate": "NbRh3", "film": "C P6_3/mmc", "fit": 1}, "method": "One abrupt interface between two stoichiometric slabs in vacuum, at 0 K, with the film strained to the substrate. Indices are on the axes of each space group's standard setting. Each crystal was relaxed beforehand in r²SCAN+rVV10 in VASP. The learned potential PET-MAD ranked its faces and endings, and with D3 chose the arrangement, and but for magnetic metals and some other magnets set the film's thinning and inner displacements and each slab's far face, which DFT holds as they are. r²SCAN+rVV10 in our DFT code (PAW, 480 eV, dipole correction) relaxed up to 6 Å on each side of the interface, and the same atoms of each slab alone, for up to three pairs of endings. The values are those of the pair with the highest work of separation less the cost of its two cuts, which is the potential's less what the bare slabs gain in DFT.", "check_against_measurements": {"summary": "The works were compared with published values for 30 pairs. The 6 pairs of solid elements, whose values rest on estimated surface energies, were 0.27 J/m² off (root mean square), but the 24 of a metal on a carbide, nitride or boride, mostly measured as liquid drops and then raised by 28% (the median by which the solid metals' calculated surface energies exceed their liquids' measured surface tensions), were 1.3 J/m² too high on average, and their differences hardly beat predicting none (1.15 against 1.26 J/m²). The work functions of 41 faces, nearly all of elements, were 0.31 eV off, and 0.11 eV too low on average. Works between other compounds, and the distance, are unchecked. About a fifth of the library was added after this comparison: most of its magnets, ordered alloys and semimetals, every crystal of over 24 atoms, and those with Pr, Nd or a noble gas.", "properties": {"work of separation": {"bar": "missed, with an error in a change of 1.18 J/m², against a bar of 0.45 and 1.44 for predicting no change", "least_change_taken_as_resolved": "1.45 J/m²"}, "contact potential": {"bar": "missed, with an error in a change of 0.41 eV, against a bar of 0.30 and 0.82 for predicting no change", "least_change_taken_as_resolved": "0.45 eV"}}}, "warnings": ["Nothing tests how far the two crystals would react in time, or whether this interface could be grown. Other faces, endings or oxygen contents can give very different values."], "caution": "Some of these results are doubtful; see the notes after them.", "substrate": {"formula": "NbRh3", "space_group": "Pm-3m", "lattice_lengths_A": [3.86, 3.86, 3.86], "face": "(100)", "cells_in_the_ending": 1, "outer_planes_before_relaxing": "NbRh, Rh₂ at 1.9 Å", "on_the_relaxed_bare_face": "each element's outermost atom lies at a depth of 0.0 Å for Rh and 0.2 Å for Nb", "bare_work_function_eV": 4.9}, "film": {"formula": "C", "space_group": "P6_3/mmc", "lattice_lengths_A": [2.456, 2.456, 6.64], "face": "(0001)", "cells_in_the_ending": 1, "outer_planes_before_relaxing": "C₂, C₂ at 3.3 Å", "note": "The lattice lengths are the unstrained crystal's, and the bare levels the strained film's.", "bare_work_function_eV": 4.06}, "fit": "15 cells of C(0001) on 5 of NbRh₃(100), with [25-70] along [012], in 74.5 Å² and 180 atoms; the film is strained by −0.6% and −4.4% in the plane and −0.5% along its normal", "values": {"work_of_separation_J_per_m2": 0.97, "shortest_distance_across_A": 2.17, "contact_potential_eV": -0.84}, "standard_errors": {"contact_potential_eV": 0.18}, "definitions": {"work_of_separation_J_per_m2": "The energy to part the interface into two relaxed slabs, with the film still strained.", "shortest_distance_across_A": "The shortest distance between an atom of the substrate and one of the film.", "contact_potential_eV": "The film's work function less the substrate's, on the bare faces that join.", "standard_errors": "Rough allowances for tied endings, a field in a slab, charge in r²SCAN's bands or a semimetal's gap on the k-mesh. They aren't statistical, and leave out the method's own error."}, "search": ["the learned potential PET-MAD, with D3's dispersion, relaxed 32 placings of 2 pairs of endings, and has a work of separation of 0.58 J/m² for this one", "NbRh₃ ends, before relaxing and in one cell of its face, in NbRh, Rh₂ at 1.9 Å", "C ends, before relaxing and in one cell of its face, in C₂, C₂ at 3.3 Å"], "other_endings": ["in the same DFT with NbRh₃ ending in Rh₂, NbRh at 1.9 Å, which ranks 0.14 J/m² behind: contact potential −0.60 eV and work of separation 0.82 J/m², with a bare work function of 4.66 eV for NbRh₃ and C–Rh nearest across (its joined cell's furthest atom, of C, moved 0.49 Å)"], "bonding": "shortest distance across 2.17 Å (C–Rh, the film's atom first); contacts within 1.17 times their covalent radii and 0.7 Å of both atoms' shortest: C–Rh 10.7 per nm² at 2.17–2.33 Å, C–Nb 16.1 per nm² at 2.40–2.77 Å", "structure": {"cell_A": [[3.86, 7.719, 0.0], [-7.719, 3.86, 0.0], [0.0, 0.0, 35.84]], "symbols": "Rh Rh Nb Rh Rh Rh Nb Rh Rh Rh Nb Rh Rh Rh Nb Rh Rh Rh Nb Rh Rh Rh Nb Rh Rh Rh Nb Rh Rh Rh Nb Rh Rh Rh Nb Rh Rh Rh Nb Rh Rh Rh Nb Rh Rh Rh Nb Rh Rh Rh Nb Rh Rh Rh Nb Rh Rh Rh Nb Rh C C C C C C C C C C C C C C C C C C C C C C C C C C C C C C C C C C C C C C C C C C C C C C C C C C C C C C C C C C C C C C C C C C C C C C C C C C C C C C C C C C C C C C C C C C C C C C C C C C C C C C C C C C C C C C C C C C C C C C C C", "substrate_atoms": 60, "positions_from_the_learned_potential_A": [[-3.86, 5.79, 6.75], [-1.93, 3.86, 6.75], [-3.86, 3.86, 8.51], [-1.93, 5.79, 8.55], [-3.86, 5.79, 10.49], [-1.93, 3.86, 10.49], [-3.86, 3.86, 12.35], [-1.93, 5.79, 12.4], [-3.88, 5.83, 14.31], [-1.9, 3.87, 14.33], [-3.86, 3.86, 16.01], [-1.96, 5.83, 16.16], [-3.86, 9.65, 6.75], [-1.93, 7.72, 6.75], [-3.86, 7.72, 8.51], [-1.93, 9.65, 8.55], [-3.86, 9.65, 10.49], [-1.93, 7.72, 10.49], [-3.86, 7.72, 12.33], [-1.93, 9.65, 12.4], [-3.86, 9.65, 14.36], [-1.93, 7.72, 14.33], [-3.89, 7.76, 16.17], [-1.9, 9.62, 16.15], [0.0, 1.93, 6.75], [-5.79, 3.86, 6.75], [-3.86, 11.58, 8.51], [-5.79, 5.79, 8.55], [0.0, 1.93, 10.49], [-5.79, 3.86, 10.49], [-0.01, 0.01, 12.34], [-5.8, 5.79, 12.41], [-0.0, 1.93, 14.42], [-5.82, 3.86, 14.32], [-3.87, 11.49, 16.2], [-5.78, 5.76, 16.24], [0.0, 5.79, 6.75], [-5.79, 7.72, 6.75], [0.0, 3.86, 8.51], [1.93, 5.79, 8.55], [0.0, 5.79, 10.49], [1.93, 3.86, 10.49], [0.0, 3.85, 12.34], [1.93, 5.79, 12.41], [-0.0, 5.79, 14.36], [1.91, 3.85, 14.37], [0.02, 3.94, 16.21], [1.93, 5.79, 16.17], [-3.86, 1.93, 6.75], [1.93, 7.72, 6.75], [0.0, 7.72, 8.51], [-1.93, 1.93, 8.55], [0.0, 9.65, 10.49], [1.93, 7.72, 10.49], [0.0, 7.72, 12.33], [-1.91, 1.93, 12.41], [0.02, 9.61, 14.31], [1.94, 7.73, 14.37], [0.03, 7.69, 16.18], [-1.94, 1.97, 16.24], [0.98, 3.51, 29.09], [-5.72, 6.42, 29.09], [1.04, 3.54, 25.51], [0.8, 2.17, 25.51], [0.91, 3.49, 22.12], [-5.79, 6.4, 22.05], [0.89, 3.52, 18.86], [0.64, 2.15, 18.74], [-4.42, 6.85, 29.09], [-3.4, 5.91, 29.09], [-4.36, 6.89, 25.51], [-4.61, 5.52, 25.51], [-4.49, 6.83, 22.04], [-3.47, 5.89, 21.95], [-4.52, 6.87, 18.61], [-4.78, 5.52, 18.27], [-2.11, 6.34, 29.09], [-1.09, 5.39, 29.09], [-2.04, 6.37, 25.51], [-2.29, 5.0, 25.51], [-2.18, 6.32, 21.99], [-1.16, 5.37, 22.04], [-2.18, 6.36, 18.27], [-2.42, 4.98, 18.19], [-0.56, 1.71, 29.09], [-7.26, 4.62, 29.09], [-0.5, 1.74, 25.51], [3.11, 8.09, 25.51], [-0.64, 1.69, 22.08], [-7.33, 4.6, 22.07], [-0.65, 1.7, 18.76], [2.96, 8.06, 18.87], [-5.97, 5.05, 29.09], [-4.95, 4.11, 29.09], [-5.9, 5.09, 25.51], [-6.15, 3.72, 25.51], [-6.04, 5.03, 21.99], [-5.02, 4.09, 21.91], [-6.08, 5.07, 18.43], [-6.34, 3.68, 18.43], [-3.65, 4.54, 29.09], [-2.63, 3.59, 29.09], [-3.59, 4.57, 25.51], [-3.83, 3.2, 25.51], [-3.72, 4.52, 21.9], [-2.7, 3.57, 21.92], [-3.74, 4.54, 18.26], [-3.99, 3.17, 18.26], [-1.34, 4.02, 29.09], [-0.32, 3.08, 29.09], [-1.27, 4.06, 25.51], [-1.52, 2.69, 25.51], [-1.41, 4.0, 22.01], [-0.39, 3.06, 22.08], [-1.39, 4.03, 18.44], [-1.65, 2.65, 18.45], [1.75, 7.62, 29.09], [2.77, 6.68, 29.09], [1.82, 7.66, 25.51], [1.57, 6.29, 25.51], [1.68, 7.6, 22.15], [2.7, 6.66, 22.18], [1.66, 7.64, 18.95], [1.41, 6.27, 19.07], [-3.65, 10.97, 29.09], [-2.63, 10.02, 29.09], [-3.59, 11.0, 25.51], [-3.83, 9.63, 25.51], [-3.72, 10.95, 22.1], [-2.7, 10.01, 22.03], [-3.73, 10.97, 18.8], [-3.98, 9.6, 18.9], [-5.2, 2.74, 29.09], [-0.32, 9.51, 29.09], [-5.13, 2.77, 25.51], [-1.52, 9.12, 25.51], [-5.26, 2.72, 21.93], [-0.38, 9.49, 21.95], [-5.31, 2.74, 18.18], [-1.69, 9.07, 18.26], [-2.88, 2.22, 29.09], [-1.86, 1.27, 29.09], [-2.81, 2.25, 25.51], [0.8, 8.6, 25.51], [-2.95, 2.2, 21.98], [-1.93, 1.25, 22.07], [-2.95, 2.2, 18.27], [0.65, 8.56, 18.61], [2.52, 5.31, 29.09], [-4.18, 8.22, 29.09], [2.59, 5.34, 25.51], [-5.38, 7.83, 25.51], [2.45, 5.29, 22.19], [-4.25, 8.2, 22.11], [2.44, 5.31, 19.08], [-5.52, 7.8, 18.93], [-2.88, 8.65, 29.09], [-1.86, 7.71, 29.09], [-2.81, 8.69, 25.51], [-3.06, 7.32, 25.51], [-2.95, 8.64, 22.05], [-1.93, 7.69, 22.02], [-2.99, 8.66, 18.6], [-3.22, 7.3, 18.53], [-0.56, 8.14, 29.09], [0.46, 7.19, 29.09], [-0.5, 8.17, 25.51], [-0.75, 6.8, 25.51], [-0.63, 8.12, 22.03], [0.38, 7.18, 22.13], [-0.65, 8.14, 18.54], [-0.89, 6.77, 18.62], [0.21, 5.82, 29.09], [1.23, 4.88, 29.09], [0.27, 5.86, 25.51], [0.03, 4.49, 25.51], [0.14, 5.81, 22.14], [1.16, 4.86, 22.18], [0.11, 5.84, 18.91], [-0.14, 4.47, 18.79]], "relaxed_positions_A": [[-3.86, 5.79, 6.75], [-1.93, 3.86, 6.75], [-3.86, 3.86, 8.51], [-1.93, 5.79, 8.55], [-3.86, 5.79, 10.49], [-1.93, 3.86, 10.49], [-3.86, 3.86, 12.36], [-1.93, 5.79, 12.4], [-3.88, 5.81, 14.34], [-1.91, 3.87, 14.35], [-3.86, 3.86, 16.04], [-1.94, 5.81, 16.21], [-3.86, 9.65, 6.75], [-1.93, 7.72, 6.75], [-3.86, 7.72, 8.51], [-1.93, 9.65, 8.55], [-3.86, 9.65, 10.49], [-1.93, 7.72, 10.49], [-3.86, 7.72, 12.36], [-1.93, 9.64, 12.4], [-3.87, 9.65, 14.39], [-1.93, 7.72, 14.35], [-3.87, 7.74, 16.18], [-1.92, 9.62, 16.22], [0.0, 1.93, 6.75], [-5.79, 3.86, 6.75], [-3.86, 11.58, 8.51], [-5.79, 5.79, 8.55], [0.0, 1.93, 10.49], [-5.79, 3.86, 10.49], [-0.01, 0.0, 12.36], [-5.81, 5.8, 12.41], [0.0, 1.93, 14.43], [-5.81, 3.85, 14.36], [-3.85, 11.54, 16.19], [-5.76, 5.76, 16.31], [0.0, 5.79, 6.75], [-5.79, 7.72, 6.75], [0.0, 3.86, 8.51], [1.93, 5.79, 8.55], [0.0, 5.79, 10.49], [1.93, 3.86, 10.49], [0.0, 3.86, 12.36], [1.93, 5.79, 12.42], [0.01, 5.79, 14.39], [1.91, 3.85, 14.41], [-0.01, 3.9, 16.18], [1.93, 5.79, 16.28], [-3.86, 1.93, 6.75], [1.93, 7.72, 6.75], [0.0, 7.72, 8.51], [-1.93, 1.93, 8.55], [0.0, 9.65, 10.49], [1.93, 7.72, 10.49], [0.0, 7.72, 12.36], [-1.91, 1.92, 12.41], [0.02, 9.62, 14.34], [1.95, 7.73, 14.41], [0.01, 7.7, 16.18], [-1.96, 1.96, 16.31], [0.74, 3.42, 28.93], [-5.96, 6.34, 28.93], [0.81, 3.46, 25.35], [0.56, 2.09, 25.35], [0.93, 3.49, 22.15], [-5.77, 6.41, 22.07], [0.89, 3.51, 19.01], [0.64, 2.15, 18.85], [-4.66, 6.77, 28.93], [-3.64, 5.82, 28.93], [-4.6, 6.8, 25.35], [-4.85, 5.43, 25.35], [-4.47, 6.84, 22.04], [-3.45, 5.9, 21.94], [-4.53, 6.87, 18.67], [-4.78, 5.51, 18.35], [-2.35, 6.26, 28.93], [-1.33, 5.31, 28.93], [-2.28, 6.29, 25.35], [-2.53, 4.92, 25.35], [-2.15, 6.33, 21.97], [-1.14, 5.38, 22.04], [-2.19, 6.36, 18.3], [-2.41, 4.97, 18.26], [-0.8, 1.62, 28.93], [-7.5, 4.54, 28.93], [-0.74, 1.66, 25.35], [2.87, 8.01, 25.35], [-0.61, 1.69, 22.1], [-7.31, 4.6, 22.09], [-0.66, 1.7, 18.85], [2.96, 8.06, 19.0], [-6.21, 4.97, 28.93], [-5.19, 4.02, 28.93], [-6.14, 5.0, 25.35], [-6.39, 3.63, 25.35], [-6.01, 5.04, 22.0], [-5.0, 4.09, 21.91], [-6.09, 5.07, 18.51], [-6.34, 3.69, 18.54], [-3.89, 4.45, 28.93], [-2.87, 3.51, 28.93], [-3.83, 4.49, 25.35], [-4.07, 3.12, 25.35], [-3.7, 4.53, 21.89], [-2.68, 3.58, 21.92], [-3.74, 4.53, 18.34], [-3.99, 3.18, 18.34], [-1.58, 3.94, 28.93], [-0.56, 2.99, 28.93], [-1.51, 3.97, 25.35], [-1.76, 2.6, 25.35], [-1.38, 4.01, 22.02], [-0.37, 3.06, 22.1], [-1.39, 4.02, 18.53], [-1.64, 2.64, 18.51], [1.51, 7.54, 28.93], [2.53, 6.59, 28.93], [1.58, 7.58, 25.35], [1.33, 6.21, 25.35], [1.71, 7.61, 22.16], [2.72, 6.66, 22.19], [1.65, 7.63, 19.02], [1.4, 6.27, 19.12], [-3.89, 10.89, 28.93], [-2.87, 9.94, 28.93], [-3.83, 10.92, 25.35], [-4.07, 9.55, 25.35], [-3.7, 10.96, 22.11], [-2.68, 10.01, 22.02], [-3.73, 10.97, 18.89], [-3.98, 9.6, 18.95], [-5.44, 2.65, 28.93], [-0.56, 9.43, 28.93], [-5.37, 2.69, 25.35], [-1.76, 9.04, 25.35], [-5.25, 2.72, 21.92], [-0.36, 9.5, 21.93], [-5.32, 2.74, 18.26], [-1.69, 9.07, 18.31], [-3.12, 2.14, 28.93], [-2.1, 1.19, 28.93], [-3.05, 2.17, 25.35], [0.56, 8.52, 25.35], [-2.92, 2.21, 21.96], [-1.91, 1.26, 22.08], [-2.95, 2.2, 18.35], [0.66, 8.56, 18.67], [2.28, 5.23, 28.93], [-4.42, 8.14, 28.93], [2.35, 5.26, 25.35], [-5.62, 7.75, 25.35], [2.48, 5.3, 22.2], [-4.22, 8.21, 22.11], [2.44, 5.31, 19.13], [-5.52, 7.8, 19.02], [-3.12, 8.57, 28.93], [-2.1, 7.62, 28.93], [-3.05, 8.6, 25.35], [-3.3, 7.24, 25.35], [-2.93, 8.64, 22.03], [-1.91, 7.7, 21.99], [-2.99, 8.67, 18.62], [-3.23, 7.3, 18.56], [-0.8, 8.06, 28.93], [0.22, 7.11, 28.93], [-0.74, 8.09, 25.35], [-0.99, 6.72, 25.35], [-0.61, 8.13, 22.01], [0.41, 7.18, 22.12], [-0.64, 8.13, 18.56], [-0.88, 6.77, 18.62], [-0.03, 5.74, 28.93], [0.99, 4.79, 28.93], [0.03, 5.77, 25.35], [-0.21, 4.4, 25.35], [0.16, 5.81, 22.14], [1.18, 4.86, 22.19], [0.11, 5.83, 18.94], [-0.14, 4.46, 18.89]], "largest_force_eV_per_A": 0.246}, "notes_on_the_results": {"warnings": ["C has few states at its Fermi level, which its faces, strain or doping can therefore move, and it's calculated without spin–orbit coupling. On this k-mesh its slab shows a gap of 0.36 eV, within which that level is unsure, and the standard errors allow half of it."]}, "run_times": ["structure search with the learned potential PET-MAD and D3 (180 atoms): 480 s on 16 vCPUs (AMD EPYC).", "r²SCAN+rVV10 relaxation of a slab in our DFT code, 6 runs (60 to 180 atoms): 36 to 1,358 s each on 16 vCPUs (AMD EPYC, Intel Xeon).", "r²SCAN+rVV10 single point of a slab in our DFT code, 2 runs (180 atoms): 288 to 388 s each on 60 vCPUs (AMD EPYC, Intel Xeon).", "r²SCAN+rVV10 single point of a slab in our DFT code, 3 runs (60 to 120 atoms): 208 to 261 s each on 16 vCPUs (Intel Xeon)."]}